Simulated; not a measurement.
{"formula": "Ti5Au6Al", "space_group": "Immm", "property": "plasma frequency and Fermi velocity", "method": {"name": "r²SCAN", "program": "The DFT code and BoltzTraP2 26.3.1", "known_error": "In our tests on 28 metals, its plasma frequencies missed the measured ones by 13% in the median and were mostly too high, most of all in the magnets Fe and FeSn, at 1.7 and 2.6 times the measured."}, "notes": ["BoltzTraP2 interpolated the bands from 1173 irreducible k-points. The sums over the Fermi surface are at 300 K, without spin–orbit coupling. The plasma frequency is Drude's, unscreened. All electrons are taken to have one mean free path λ, which isn't calculated. Correlations that make electrons heavier are left out.", "These are the figures of the magnetic order that is given, and can change much with that order.", "The remaining notes are on the crystal's structure and ground state.", "r²SCAN can give a metal moments that are too large, or that the real one lacks, and can choose the wrong order."], "caution": "The crystal's structure or ground state is in some doubt; see the notes after the results.", "values": {"plasma_frequency_eV": 2.91, "rms_fermi_velocity_1e5_m_per_s": 3.16, "resistivity_times_mean_free_path_1e-16_ohm_m2": 20.8, "lowest_plasma_frequency_eV": 2.43, "highest_plasma_frequency_eV": 3.3, "resistivity_times_mean_free_path_along_best_axis_1e-16_ohm_m2": 17.2, "resistivity_times_mean_free_path_along_worst_axis_1e-16_ohm_m2": 26.6, "spin_polarisation_of_current_percent": -30}, "structure": {"cell": {"a": 4.459, "b": 6.823, "c": 13.322}, "sites": [["Ti", "2a", 0, 0, 0], ["Ti", "4i", 0, 0, 0.3101], ["Ti", "4j", 0.5, 0, 0.1595], ["Au", "4h", 0, 0.2231, 0.5], ["Au", "8l", 0, 0.2762, 0.1557], ["Al", "2d", 0.5, 0, 0.5]], "relaxed_in": "r²SCAN", "starting_structure": "a calculated one from the Alexandria database"}, "ground_state": {"method": "r²SCAN", "program": "dft", "energy_above_hull_meV_per_atom": 49, "magnetic_order": "ferromagnetic", "kind_of_order_is_decided_in_this_method": false}, "notes_on_the_results": {"notes": ["The plasma frequency is 3.30 eV along a, 2.95 along c and 2.43 along b, with a root mean square of 2.91.", "The resistivity times λ is 17.2 × 10⁻¹⁶ Ω m² along a, 20.5 along c and 26.6 along b, with a harmonic mean of 20.8.", "The mean plasma frequency is 1.73 eV for the majority spin and 2.35 eV for the minority spin, which add in squares. In these sums the two spins have 0.31 and 0.24 states per eV and atom, with root-mean-square velocities of 2.48 and 3.88 × 10⁵ m/s. With one relaxation time, the current's spin polarisation is 30%, in favour of the minority spin.", "The remaining notes are on the crystal's structure and ground state.", "The magnetic order is undecided, since the lowest states are too close to rank with confidence."]}, "run_times": {"this_property": ["r²SCAN single point with band energies, 9 runs (12 atoms, 480 k-points, spin-polarised): from 45 s (bands at 77 k-points) to 83 s (bands at 320 k-points) on 16 vCPUs (Intel Xeon), summing to 9.0 min.", "BoltzTraP2, band interpolation and Boltzmann transport, 4 runs (12 atoms): from 4 s (15 bands, 77 irreducible k-points) to 12 s (16 bands, 1,173 irreducible k-points) on 4 vCPUs (AMD EPYC), summing to 27 s.", "Together these used 2.4 vCPU-hours."]}}